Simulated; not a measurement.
{"formula": "Cu6Ga", "space_group": "R-3", "property": "optical response and colour of a metal", "method": {"name": "r²SCAN", "program": "dft", "known_error": "In our tests on 21 metals, its reflectance near 633 nm missed the measured one by 4 percentage points in the median, but by 19 to 28 in copper, TiN and AuAl₂, and in an earlier test by 38 in VN."}, "notes": ["The spectrum is that of independent particles, without local fields or spin–orbit coupling. The free electrons' damping isn't calculated, but taken as 0.1 eV. The transitions between bands are smeared by 0.1 eV, and their lifetimes, which would smooth peaks and dips, are left out.", "A reflectance is a flat surface's at normal incidence, and the colour is that of its mirror reflection in daylight. They and ε are means over polarisations. The film is free-standing and has that mean ε, and the sunlight is AM1.5G. The sphere is far smaller than the wavelength, and a value for a range is a mean over photon energy.", "r²SCAN puts the filled d bands of Cu too high, so any transitions from them begin too low, in a true metal by some tenths of an eV.", "The lowest plasmon is taken as the first energy at which ε₁ rises through zero with an ε₂ under 2, or under 5 if that zero is sharp. The strongest peak of energy loss can lie far higher. Over 8 eV ε₁ often grazes zero, so the plasmon can be many eV wide, and another zero could have counted. Its energy hasn't been tested against measurement."], "values": {"unscreened_plasma_energy_of_free_electrons_eV": 8.15, "least_unscreened_plasma_energy_over_polarisations_eV": 8.0, "polarisation_of_plasmon_and_onset": "none, as they are those of the mean ε", "lowest_plasmon_eV": 14.24, "interband_onset_eV": null, "reflectance_percent": {"450 nm": 56, "550 nm": 69, "633 nm": 81, "650 nm": 83}, "permittivity_at_633_nm": {"ε1": -14, "ε2": 6.3}, "interband_ε2": {"0.5 eV": 77, "0.75 eV": 28, "1 eV": 17, "1.25 eV": 11, "1.5 eV": 6.7, "2 eV": 5.6, "3 eV": 6.1, "5 eV": 7.8}, "plasmonic_quality_−ε1/ε2_at_633_nm": 2.2, "colour_CIELAB": {"L*": 87, "a*": 3, "b*": 13, "C*": 13}, "sunlight_absorbed_by_an_opaque_piece_percent": 20, "daylight_through_a_10_nm_film_percent": 43, "width_of_hyperbolic_range_eV": 0.0, "absorption_of_a_small_sphere_in_water_um2_per_um3": {"400 to 700 nm": 29, "700 to 1350 nm": 1.4}, "mean_interband_ε2_from_800_to_2500_nm": 22}, "structure": {"cell": {"a": 10.717, "c": 2.518}, "sites": [["Cu", "18f", 0.0487, 0.2405, 0.6612], ["Ga", "3a", 0, 0, 0]], "relaxed_in": "r²SCAN", "starting_structure": "a calculated one from the Alexandria database"}, "ground_state": {"method": "r²SCAN", "program": "dft", "energy_above_hull_meV_per_atom": 64, "magnetic_order": "none"}, "notes_on_the_results": {"notes": ["The free electrons' plasma energy is 8.15 eV (8.0 across c and 8.4 along c). The mean ε₁ first rises through zero at 4.65 eV, but with an ε₂ of 6.0 that is too damped to count as a plasmon. The lowest zero that is sharp, or has little loss, is the plasmon at 14.24 eV.", "Up to 8 eV, the mean ε₂ of the transitions between bands has local peaks of 8.0 at 3.7 eV and 7.8 at 5.0 eV. It is already over 1 at 0.3 eV, the lowest energy that is looked at, so no onset is given. A clear window, in which it stays under 1 just above the plasmon, is looked for only where the plasmon lies under 5 eV.", "Between 0.5 and 5 eV, a small sphere of it in water absorbs with its most prominent peak at 4.44 eV, where its cross-section for each volume is 71 μm² per μm³ and ε is −1.5 + 5.7i for the polarisation that absorbs most. The sphere's plasmon needs ε₁ near −3.5 and a small ε₂.", "From 4.84 eV to 4.91 eV, ε₁ is negative for one polarisation and positive for another, and that is the widest of several such stretches. But to count as hyperbolic it has to be larger in size than ε₂ in both, and no such range is 0.05 eV wide. Within that stretch it comes nearest at 4.88 eV, where ε is −0.20 + 7.4i across c and 0.23 + 8.0i along c."]}, "run_times": {"this_property": ["r²SCAN single point with independent-particle optics (7 atoms, 864 k-points, 94 bands, k·p interpolation between the k-points): 4.4 min on 4 vCPUs (Intel Xeon)."]}}